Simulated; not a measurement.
{"formula": "ZnAu2F8", "space_group": "P2_1/c", "property": "band gap under pressure", "method": {"name": "r²SCAN, from cells of slightly less and more volume with the shape and atoms relaxed, at 0 K", "program": "dft", "known_error": "In our tests of r²SCAN on nine mostly stiff crystals without moments, the gap's dE/d ln V was on average 1.0 eV from the measured one and its dE/dP 7 meV per GPa, though a soft crystal's error per GPa can be many times that."}, "notes": ["The slopes leave out spin–orbit coupling, which can change them.", "The remaining notes are on the crystal's structure and ground state.", "In our tests on compounds of Rh, Ir, Pd, Pt or Au with oxygen or a halogen, the gap in r²SCAN was typically 30 to 50% narrower than HSE06's, which may itself be too wide."], "caution": "Some of these results are doubtful; see the notes after them.", "structure": {"cell": {"a": 5.517, "b": 5.509, "c": 10.777, "beta": 109.73}, "sites": [["Zn", "2a", 0, 0, 0], ["Au", "4e", 0.3673, 0.2057, 0.3367], ["F", "4e", 0.0674, 0.1004, 0.1914], ["F", "4e", 0.1657, 0.2052, 0.4561], ["F", "4e", 0.329, 0.6902, 0.5199], ["F", "4e", 0.4357, 0.7006, 0.2783]], "relaxed_in": "r²SCAN", "starting_structure": "a measured one from the Crystallography Open Database"}, "values": {"gap_slope_with_pressure_meV_per_GPa": -7.7, "gap_slope_with_log_volume_eV": 0.19, "least_direct_gap_slope_with_log_volume_eV": 0.45, "hydrostatic_bulk_modulus_GPa": 24.5}, "ground_state": {"method": "r²SCAN", "program": "dft", "energy_above_hull_meV_per_atom": 0, "band_gap_eV": 2.31, "band_gap_with_spin_orbit_eV": 2.22, "magnetic_order": "none"}, "notes_on_the_results": {"notes": ["With 2% less and more volume (steps of 0.02 in ln V), and the shape and atoms relaxed, the pressure changes by +0.54 and −0.44 GPa, which is a bulk modulus of 24.5 GPa. Each 1% of volume changes a by 0.15%, b by 0.54% and c by 0.30%, and the angles too.", "The r²SCAN gap changes by −4 meV when squeezed and by +4 meV when stretched, so dE/d ln V is 0.19 eV and dE/dP is −7.7 meV per GPa.", "The least direct gap changes by −9 meV when squeezed and by +9 meV when stretched, so its dE/d ln V is 0.45 eV and its dE/dP is −18.3 meV per GPa.", "A slope of under 1 eV in the volume is within the method's error, so even its sign is unsure.", "The remaining notes are on the crystal's structure and ground state.", "Learned potentials relaxed some other structures of this formula and put them higher, and DFT didn't calculate them, so one may still be lower."]}, "run_times": {"this_property": ["r²SCAN relaxation in a fixed cell, 9 runs (22 atoms, 140 k-points): from 19 s (2 steps) to 36 s (6 steps) on 16 vCPUs (AMD EPYC), summing to 4.0 min.", "r²SCAN single point with band energies, 3 runs (22 atoms, 36 k-points, bands at 62 k-points): 11 to 15 s each on 16 vCPUs (AMD EPYC), summing to 39 s.", "Together these used 74 vCPU-minutes."]}}